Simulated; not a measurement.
{"formula": "ScVO4", "space_group": "I4_1/a", "property": "electronic permittivity and Born charges", "method": {"name": "HSE06 perturbation theory, with the ions held, on the structure from r²SCAN", "program": "dft", "known_error": "In our tests of HSE06 on 19 crystals without moments, the electronic permittivity was typically 2% from the measured one, and at worst 35% too low."}, "notes": ["The indices and the reflectance, at normal incidence, hold well below the gap and above the vibrations, and the polarisability is by Clausius and Mossotti's relation. A single permittivity is a mean over directions, and the single index and the reflectance follow from the mean electronic permittivity. The principal indices are listed lowest first, and the birefringence is their spread.", "Tensors have x along a and y in the plane of a and b, and a Born tensor is that of the atom at its site's listed position, with a row for each direction of the field.", "The structure's stability wasn't tested in HSE06.", "The remaining notes are on the crystal's structure and ground state.", "In our tests on thirteen oxides of pentavalent V, the gap in r²SCAN was from 13% narrower than the measured one to 30% wider, and more often wider."], "values": {"electronic_permittivity": 5.04, "refractive_index": 2.25, "principal_refractive_indices": [2.15, 2.292, 2.292], "birefringence": 0.142, "reflectance_below_the_gap": 0.147, "electronic_polarisability_Å3_per_formula_unit": 8.56, "electronic_permittivity_tensor": [[5.26, 0, 0], [0, 5.26, 0], [0, 0, 4.62]], "born_charges_e": [{"site": "Sc", "mean": 4.56, "tensor": [[4.77, 0.2, 0], [-0.2, 4.77, 0], [0, 0, 4.13]]}, {"site": "V", "mean": 5.02, "tensor": [[5.34, -0.35, 0], [0.35, 5.34, 0], [0, 0, 4.39]]}, {"site": "O", "mean": -2.39, "tensor": [[-2.12, -1.08, 0.51], [-1.16, -2.93, 0.85], [0.35, 0.91, -2.13]]}]}, "structure": {"origin_choice": 2, "cell": {"a": 4.851, "c": 10.619}, "sites": [["Sc", "4a", 0, 0.25, 0.125], ["V", "4b", 0, 0.25, 0.625], ["O", "16f", 0.1618, 0.0111, 0.2928]], "relaxed_in": "r²SCAN", "starting_structure": "a guess, made by putting other elements into a known structure and scaling its cell"}, "ground_state": {"method": "r²SCAN", "program": "dft", "energy_above_hull_meV_per_atom": 24, "magnetic_order": "none"}, "notes_on_the_results": {"notes": ["The remaining notes are on the crystal's structure and ground state.", "The crystal's relaxation began in space group C2/c with 12 atoms in the primitive cell, and ended within 0.03 Å of the higher symmetry of space group I4_1/a.", "The crystal lies 24 meV per atom above another structure of this formula, a measured one (COD 4501809) in space group I4_1/amd."]}, "run_times": {"this_property": ["HSE06 single point (12 atoms, 32 k-points): 8 s on 16 vCPUs (Intel Xeon).", "HSE06 DFPT permittivity and Born charges with their ground state (12 atoms, 32 k-points, further k-points of its own for the field's response): 27 s on 16 vCPUs (Intel Xeon).", "Together these used 9.3 vCPU-minutes."]}}